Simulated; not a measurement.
{"formula": "Y4Ag3Au2", "space_group": "P-3m1", "property": "optical response and colour of a metal", "method": {"name": "r²SCAN", "program": "dft", "known_error": "In our tests on 21 metals, its reflectance near 633 nm missed the measured one by 4 percentage points in the median, but by 19 to 28 in copper, TiN and AuAl₂, and in an earlier test by 38 in VN."}, "notes": ["The spectrum is that of independent particles, without local fields or spin–orbit coupling. The free electrons' damping isn't calculated, but taken as 0.1 eV. The transitions between bands are smeared by 0.1 eV, and their lifetimes, which would smooth peaks and dips, are left out.", "A reflectance is a flat surface's at normal incidence, and the colour is that of its mirror reflection in daylight. They and ε are means over polarisations. The film is free-standing and has that mean ε, and the sunlight is AM1.5G. The sphere is far smaller than the wavelength, and a value for a range is a mean over photon energy. The dip is the lowest clear local minimum from 390 to 750 nm, and its place is only rough.", "r²SCAN puts the filled d bands of Ag and Au too high, so any transitions from them begin too low, in a true metal by some tenths of an eV.", "The lowest plasmon is taken as the first energy at which ε₁ rises through zero with an ε₂ under 2, or under 5 if that zero is sharp. The strongest peak of energy loss can lie far higher. Over 8 eV ε₁ often grazes zero, so the plasmon can be many eV wide, and another zero could have counted. Its energy hasn't been tested against measurement."], "structure": {"cell": {"a": 4.94, "c": 9.717}, "sites": [["Y", "2c", 0, 0, 0.3356], ["Y", "2d", "1/3", "2/3", 0.1166], ["Ag", "1a", 0, 0, 0], ["Ag", "2d", "1/3", "2/3", 0.5012], ["Au", "2d", "1/3", "2/3", 0.8105]], "relaxed_in": "r²SCAN", "starting_structure": "a calculated one from the Alexandria database"}, "values": {"unscreened_plasma_energy_of_free_electrons_eV": 3.44, "least_unscreened_plasma_energy_over_polarisations_eV": 3.21, "polarisation_of_plasmon_and_onset": "none, as they are those of the mean ε", "lowest_plasmon_eV": 11.8, "interband_onset_eV": null, "reflectance_percent": {"450 nm": 35, "550 nm": 57, "633 nm": 60, "650 nm": 61}, "permittivity_at_633_nm": {"ε1": -7.3, "ε2": 12}, "dip_in_reflectance": {"wavelength_nm": 420, "reflectance_percent": 33}, "interband_ε2": {"0.5 eV": 68, "0.75 eV": 54, "1 eV": 43, "1.25 eV": 31, "1.5 eV": 18, "2 eV": 11, "3 eV": 6.7, "5 eV": 5.8}, "plasmonic_quality_−ε1/ε2_at_633_nm": 0.61, "colour_CIELAB": {"L*": 79, "a*": -3, "b*": 20, "C*": 20}, "sunlight_absorbed_by_an_opaque_piece_percent": 38, "daylight_through_a_10_nm_film_percent": 42, "width_of_hyperbolic_range_eV": 0.0, "absorption_of_a_small_sphere_in_water_um2_per_um3": {"400 to 700 nm": 30, "700 to 1350 nm": 5.1}, "mean_interband_ε2_from_800_to_2500_nm": 42}, "ground_state": {"method": "r²SCAN", "program": "dft", "energy_above_hull_meV_per_atom": 84, "magnetic_order": "none"}, "notes_on_the_results": {"notes": ["The free electrons' plasma energy is 3.44 eV (3.6 across c and 3.2 along c). The mean ε₁ first rises through zero at 2.83 eV, but with an ε₂ of 6.1 that is too damped to count as a plasmon. The lowest zero that is sharp, or has little loss, is the plasmon at 11.80 eV.", "Up to 8 eV, the mean ε₂ of the transitions between bands has a local peak of 7.3 at 4.3 eV. It is already over 1 at 0.3 eV, the lowest energy that is looked at, so no onset is given. A clear window, in which it stays under 1 just above the plasmon, is looked for only where the plasmon lies under 5 eV.", "At 633 nm, depending on the polarisation, it reflects 58% across c and 65% along c, a contrast of 8 points by the unrounded values.", "Between 0.5 and 5 eV, a small sphere of it in water absorbs with its most prominent peak at 2.60 eV, where its cross-section for each volume is 43 μm² per μm³ and ε is −1.6 + 5.1i for the polarisation that absorbs most. By 5 eV that cross-section has risen further, to 58. The sphere's plasmon needs ε₁ near −3.5 and a small ε₂.", "From 2.75 eV to 5.73 eV, ε₁ is negative for one polarisation and positive for another, and that is the widest of several such stretches. But to count as hyperbolic it has to be larger in size than ε₂ in both, and no such range is 0.05 eV wide. Within that stretch it comes nearest at 3.20 eV, where ε is 2.1 + 6.2i across c and −2.4 + 8.0i along c."]}, "run_times": {"this_property": ["r²SCAN single point with independent-particle optics (9 atoms, 375 k-points, 149 bands, k·p interpolation between the k-points): 2.4 min on 4 vCPUs (Intel Xeon)."]}}